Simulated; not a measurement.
{"formula": "CrGeAsO", "space_group": "Pmc2_1", "property": "magnetic moments under pressure", "method": {"name": "r²SCAN, from cells of slightly less and more volume with the shape and atoms relaxed, at 0 K", "program": "dft", "known_error": "In our tests of r²SCAN on three strongly magnetic metals, the net moment's fall with pressure was within 12% of the measured one in two of them, but three times too small in YFe₂, and in 29 crystals whose d ln m/d ln V was 1 or more, another meta-GGA found no magnetic order in half, and typically differed by a factor of two in the rest."}, "notes": ["The remaining notes are on the crystal's structure and ground state.", "r²SCAN can give a metal moments that are too large, or that the real one lacks, and can choose the wrong order."], "caution": "Some of these results are doubtful; see the notes after them.", "values": {"log_moment_slope_with_log_volume": 0.31, "hydrostatic_bulk_modulus_GPa": 63.0}, "structure": {"cell": {"a": 5, "b": 5.233, "c": 5.09}, "sites": [["Cr", "2a", 0, 0.2872, 0], ["Ge", "2b", 0.5, 0.3013, 0.4148], ["As", "2a", 0, 0.2092, 0.5017], ["O", "2b", 0.5, 0.3627, 0.0495]], "relaxed_in": "r²SCAN", "starting_structure": "a calculated one from the Open Quantum Materials Database"}, "ground_state": {"method": "r²SCAN", "program": "dft", "energy_above_hull_meV_per_atom": 536, "magnetic_order": "antiferromagnetic"}, "notes_on_the_results": {"notes": ["With 2% less and more volume (steps of 0.02 in ln V), and the shape and atoms relaxed, in the same magnetic order, the pressure changes by +1.32 and −1.20 GPa, which is a bulk modulus of 63.0 GPa. Each 1% of volume changes a by 0.33%, b by 0.39% and c by 0.28%.", "The integral of the spin density's size, which is 1.03 μB per atom, changes by −0.63% when squeezed and by +0.62% when stretched, so d ln m/d ln V is 0.31.", "A small strain leads to a lower energy, so the structure may be unstable, and these results are for it with its symmetry kept.", "The remaining notes are on the crystal's structure and ground state.", "The crystal's relaxation moved far from the starting structure.", "Another structure of this formula, one from OQMD in space group P4/nmm, lies 90 meV per atom below the crystal."]}, "run_times": {"this_property": ["r²SCAN relaxation in a fixed cell, 6 runs (16 atoms, 360 k-points, spin-polarised): from 39 s (1 step) to 94 s (5 steps) on 16 vCPUs, summing to 6.3 min."]}}